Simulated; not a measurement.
{"formula": "TiIrPtGa", "space_group": "I-4m2", "property": "orbital make-up of the electronic states", "method": {"name": "r²SCAN, with Löwdin's projections of the states", "program": "our DFT code", "known_error": "In our tests on 61 crystals, our DFT code and VASP agreed within 0.05 eV on a centre and 1 point on a share nine times in ten, but another choice of orbitals often changes a share by 10 to 60% of itself, and typically moves a centre by 0.1 eV, or by 0.3 for an early metal's d and 0.7 for a metal's p."}, "notes": ["Our DFT code projects the states on free atoms' orbitals, made orthogonal by Löwdin's method, and our own script averages over energy, so counts and shares are approximate.", "A shell's centre is the mean energy of the middle 80% of its filled states, over all its element's atoms, and its marks are the means around their 10% and 90% points. Its count includes its share of the bonds, so a formally empty shell has one too.", "Energies are from the Fermi level, and states are counted down to −12 eV, or −17 for Ti 3d, Ga 4s and Ga 4p. A shell may have gaps between its marks, so its centre is a mean and needn't be a level. Weight in a distant band can pull a mark far out, and the centre too.", "Densities of states are of both spins, and are converged to about 5%, except beside narrow peaks and in dips. Those at the Fermi level are averaged over about 0.1 eV, so beside a steep edge they take in its tail.", "The rest of the states lies in shells that aren't named, such as most elements' outer s, or in no orbital, as between the atoms. Most metals' empty p shells aren't projected on, so their neighbours' counts and shares take in part of that weight.", "These states are calculated without spin–orbit coupling, which would split Ir 5d and Pt 5d."], "structure": {"cell": {"a": 3.978, "c": 7.369}, "sites": [["Ti", "2a", 0, 0, 0], ["Ir", "2c", 0, 0.5, 0.25], ["Pt", "2d", 0, 0.5, 0.75], ["Ga", "2b", 0, 0, 0.5]], "relaxed_in": "r²SCAN", "starting_structure": "a calculated one from the Alexandria database"}, "values": {"filled_shells": {"Ti 3d": {"electrons_per_atom": 2.8, "centre_eV": -3.08, "lower_mark_eV": -6.3, "upper_mark_eV": -0.7}, "Ir 5d": {"electrons_per_atom": 8.0, "centre_eV": -3.51, "lower_mark_eV": -6.0, "upper_mark_eV": -1.8}, "Pt 5d": {"electrons_per_atom": 8.9, "centre_eV": -4.58, "lower_mark_eV": -6.3, "upper_mark_eV": -2.3}, "Ga 4s": {"electrons_per_atom": 1.2, "centre_eV": -8.04, "lower_mark_eV": -10.1, "upper_mark_eV": -2.4}, "Ga 4p": {"electrons_per_atom": 2.5, "centre_eV": -4.56, "lower_mark_eV": -7.5, "upper_mark_eV": -1.2}}, "states_at_the_fermi_level_per_eV_per_atom": 0.11, "mean_states_per_eV_per_atom_in_ranges_from_the_fermi_level": {"−1.5 to 0 eV": 0.32, "−0.3 to 0 eV": 0.16, "0 to 0.3 eV": 0.22, "0 to 1.5 eV": 0.95}, "shares_at_the_fermi_level_percent": {"Ti 3d": 50, "Pt 5d": 15, "Ga 4p": 14, "Ir 5d": 12, "Ga 4s": 1, "the rest": 9}, "states_at_the_fermi_level_per_eV_per_atom_of_its_element": {"Ti 3d": 0.22, "Ir 5d": 0.055, "Pt 5d": 0.066, "Ga 4s": 0.003, "Ga 4p": 0.062}}, "ground_state": {"method": "r²SCAN", "program": "our DFT code", "energy_above_hull_meV_per_atom": 0, "magnetic_order": "none"}, "notes_on_the_results": {"notes": ["Within 1.5 eV of the Fermi level the density of states, per eV and atom and averaged over about 0.1 eV, is highest (1.88) at +1.05 eV. It stays above half of that from +0.83 to +1.38 eV. Within 1.5 eV of the Fermi level it is lowest (0.098) at +0.05 eV."]}, "run_times": {"this_property": ["Our DFT code, r²SCAN single point with density of states (4 atoms, 10×10×10 k-mesh, 19×19×19 k-mesh for the density of states): 44 s on 4 vCPUs (AMD EPYC)."]}}